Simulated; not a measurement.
{"step": "cyclo[C(CH2CH3)CH2CH2CH2CH2]* → cyclo[C(CH2CH3)CH2CH2CH2CH]* + H*", "face": "Ni(111)", "about": "Part of a network of reactions for the thermal atomic layer deposition of Ni on itself. The slab was cut from the crystal at rev-vdW-DF2's lattice (a = 3.497 Å), and is 6.1 Å thick, with its lowest 50% of atoms held. It's a magnet in rev-vdW-DF2, with up to 0.7 μB on an atom, and the learned potentials that proposed its structures take no spin. In rev-vdW-DF2's tests of this slab with Cl, CO and an adatom, a finer k-mesh than the energies' moved an energy of adsorption by up to 0.01 eV (0.8%), a wider cell (where the site was the same) by 0.007 eV (0.4%), and more held layers by 0.01 eV (0.6%), where the percentages are of those energies' mean size. r²SCAN+rVV10 makes the clean slab a stronger magnet than rev-vdW-DF2 does (0.81 μB an atom against 0.65), and can stand apart on it: counted from CH₄ and H₂, it puts a C atom 0.48 eV higher, against at most 0.13 on the pure metals without spin.", "method": "Plane-wave PAW DFT in our DFT code. rev-vdW-DF2 made the structures and vibrations, from starts that learned potentials proposed, and r²SCAN+rVV10, optB88-vdW and RPBE are single points on those structures. optB88-vdW is close kin to rev-vdW-DF2, so their agreement shows little, and RPBE has no dispersion, so it binds large fragments too weakly. A star marks what is adsorbed. Each fragment is alone in its cell on a clean face, where a film that grows is crowded and rough. Energies are electronic, with no zero-point energy unless they say so. The slab is Ni64, with its lowest 32 atoms held, in a cell of 0.85 nm² by 25 Å, with a dipole correction. Its k-mesh is 2×2 shifted for structures and 3×3 shifted for energies, which are extrapolated from a Gaussian smearing of 0.2 eV. Each energy had a search for lower electronic states. rev-vdW-DF2's also tested for a magnet, and the other methods have spin only where it found one. Wavenumbers are with the slab held still, so by the reduced mass the stretch of a bond to one of its atoms is too low, by up to about half where that atom is much the lighter. Reactants and products are each at their lowest found, and apart, from runs that aren't among those timed here. Atoms count as bonded within 1.22 times the sum of their covalent radii plus 0.1 Å, and hollows of different stacking aren't told apart.", "search": "The learned potential PET-MAD began 18 scans and 40 guesses with the bonds half made, and refined the lowest, which it also tried at 24 other places. Another learned potential climbed from 32 copies of the lowest tops. DFT tried 3 of the lowest paths, and a lower one may exist. Moves between sites and conformers are taken to be faster than the step. One calculator jumped between all these structures, which is the likely cause of any warning on its trajectory's energy.", "known_errors": ["Against 15 barriers of small molecules on Ru, Rh, Ir and NiAl, derived from measurements (three are those of functionals that match molecular beams, one of them RPBE), the mean absolute error was 0.41 eV (46% of the mean size) in rev-vdW-DF2, 0.50 (55%) in r²SCAN+rVV10, 0.35 (39%) in optB88-vdW and 0.16 (18%) in RPBE. On average rev-vdW-DF2 put the 7 from the gas 0.56 eV (77%) too low, the 5 splittings on the surface 0.29 eV (31%) too low and the 3 recombinations 0.28 eV (22%) too high. In rev-vdW-DF2, 29 differences between them of over 0.2 eV (0.87 on average) were 58% off, and 86% had the right sign. So rev-vdW-DF2 missed our pass mark (0.2 eV and 25%, with differences under 50% off and 85% right in sign). RPBE met it. Trends between faces are barely tested. No measured case had a halogen, a precursor or a large ligand, or was on Mo or a silicide.", "A random 162 steps were searched again on PET-MAD alone, about three times as hard and from another seed. In rev-vdW-DF2 its top was over 0.1 eV lower (about 14% of a typical barrier) in 24, and that much higher in 11. Only 10 of the lower ones were converged saddles that lead to the products, and those were at most 0.5 eV lower.", "As a test of the program alone, VASP made r²SCAN+rVV10 single points on the same structures for 1099 steps of smaller fragments without spin. Its barriers differed from our DFT code's by a mean 0.004 eV (0.6% of their mean size), and by at most 0.03."], "outcome": "The top is a saddle that was converged on DFT's forces, with a negative curvature along its mode. DFT relaxations from its two sides gave the structures before and after it. Those could stop at 0.05 eV/Å, so either may be a shelf and no true minimum.", "top_above_the_reactants_eV": {"r²SCAN+rVV10": 0.33, "optB88-vdW": 0.4, "RPBE": 0.61}, "reaction_energy_eV": {"rev-vdW-DF2": -0.63, "r²SCAN+rVV10": -0.75, "optB88-vdW": -0.49, "RPBE": -0.24, "range": "0.51 eV, 97% of their mean size (0.26 eV without RPBE)", "signs": "agree"}, "rates": {"about": "By transition-state theory, at kT/h over the highest in free energy of the top and the two sides, with no tunnelling, diffusion or count of equivalent paths. Where two fragments meet, a constant is per site, and is to be multiplied by both coverages. The adsorbate's atoms vibrate harmonically on a rigid slab, with imaginary modes and those under 50 cm⁻¹ raised to that, which understates the entropy of what is loosely bound.", "°C": [200, 300, 400], "forward": {"rev-vdW-DF2_zero_point_change_to_the_top_eV": -0.15, "rev-vdW-DF2_prefactor_over_the_top_at_300_°C_per_s": "4.0e+12", "log10_rate_constant_per_s": {"rev-vdW-DF2": [11.0, 11.3, 11.6], "r²SCAN+rVV10": [10.6, 11.0, 11.3], "optB88-vdW": [9.9, 10.4, 10.8], "RPBE": [7.6, 8.6, 9.2], "range": [3.4, 2.7, 2.4], "range_without_RPBE": [1.1, 0.9, 0.8]}}, "backward": {"rev-vdW-DF2_zero_point_change_to_the_top_eV": 0.0, "rev-vdW-DF2_prefactor_over_the_top_at_300_°C_per_s": "1.5e+13", "log10_rate_constant_per_s": {"rev-vdW-DF2": [3.3, 5.1, 6.4], "r²SCAN+rVV10": [1.6, 3.6, 5.1], "optB88-vdW": [3.7, 5.4, 6.6], "RPBE": [4.1, 5.7, 6.9], "range": [2.5, 2.1, 1.8], "range_without_RPBE": [2.1, 1.8, 1.5]}}}, "in_rev-vdW-DF2": {"apart": {"cyclo[C(CH2CH3)CH2CH2CH2CH2]*": "C to 1 Ni", "cyclo[C(CH2CH3)CH2CH2CH2CH]*": "C to 1 Ni; C to 2 Ni", "H*": "H to 3 Ni"}, "along_the_path": {"before": {"eV_against_the_top_on_the_structures_mesh": -0.27, "parting_C9–H11_Å": 1.13, "bonded": "C to 1 Ni; H to 1 Ni"}, "top": {"eV_against_the_top_on_the_structures_mesh": 0.0, "parting_C9–H11_Å": 1.47, "bonded": "C to 1 Ni (×2); H to 1 Ni"}, "after": {"eV_against_the_top_on_the_structures_mesh": -0.84, "parting_C9–H11_Å": 3.03, "bonded": "C to 1 Ni (×2); H to 3 Ni"}}, "at_the_top": {"bonds_to_the_slab_Å": {"C8–Ni(s)": [2.08], "C9–Ni(s)": [2.11], "H11–Ni(s)": [1.54]}, "own_bonds_Å": {"C1–C5": 1.52, "C5–C8": 1.54, "C8–C9": 1.52, "C9–C12": 1.54, "C12–C15": 1.52, "C8–C18": 1.55, "C15–C18": 1.52}, "bader_charge_e": -0.19, "bader_charges_e": {"C1": 0.01, "C5": 0.04, "C8": -0.12, "C9": -0.13, "C12": 0.04, "C15": 0.03, "C18": 0.02}, "work_function_eV": {"clean": 5.33, "with_it": 4.08}, "d_band_centre_of_the_bonded_atoms_when_clean_eV": -1.46, "moment_of_the_cell_μB": {"clean": 41.45, "with_it": 40.31}, "largest_move_of_a_slab_atom_Å": 0.25, "wavenumbers_cm-1": "877i 55 63 83 124 134 162 178 218 245 274 323 375 443 530 592 628 732 777 830 839 898 912 920 987 992 1016 1036 1055 1083 1103 1128 1155 1202 1221 1235 1258 1275 1293 1297 1349 1384 1399 1410 1412 1427 1430 1763 2722 2769 2777 2850 2876 2907 2933 2964 2969 2979 2985 3008", "structure_Å": "C1 0.00 0.00 3.00; H2 0.91 0.43 3.45; H3 0.31 -0.50 2.06; H4 -0.37 -0.80 3.67; C5 -1.04 1.08 2.76; H6 -0.59 1.91 2.17; H7 -1.28 1.54 3.74; C8 -2.39 0.65 2.15; C9 -3.38 1.79 2.25; H10 -2.93 2.74 2.55; H11 -4.32 2.34 1.26; C12 -4.52 1.32 3.17; H13 -5.49 1.80 2.97; H14 -4.23 1.58 4.21; C15 -4.52 -0.20 3.00; H16 -5.05 -0.73 3.81; H17 -5.05 -0.47 2.06; C18 -3.04 -0.54 2.91; H19 -2.84 -1.53 2.47; H20 -2.60 -0.55 3.93; Ni(s) -2.12 -0.15 0.25; Ni(s) -3.35 1.91 0.14"}}, "run_times": ["a search for a fragment's poses with the learned potential PET-MAD (84 atoms): 767 s on 16 vCPUs (AMD EPYC).", "a search for a step's saddles with the learned potential PET-MAD (84 atoms): 950 s on 16 vCPUs (Intel Xeon).", "rev-vdW-DF2 search for a saddle and its ends in our DFT code, with the learned potential PET-MAD choosing the steps, 2 runs (84 atoms): 329 to 5,273 s each on 16 vCPUs (AMD EPYC, Intel Xeon).", "rev-vdW-DF2 relaxation of a slab in our DFT code (64 atoms): 78 s on 16 vCPUs (AMD EPYC).", "rev-vdW-DF2 single point on a slab in our DFT code, with a search for lower electronic states, 3 runs (64 to 84 atoms): 123 to 261 s each on 16 vCPUs (AMD EPYC).", "r²SCAN+rVV10 single point on a slab in our DFT code, with a search for lower electronic states, 2 runs (64 to 84 atoms): 505 to 859 s each on 16 vCPUs (AMD EPYC).", "optB88-vdW single point on a slab in our DFT code, with a search for lower electronic states, 2 runs (64 to 84 atoms): 197 to 463 s each on 16 vCPUs (AMD EPYC, Intel Xeon).", "RPBE single point on a slab in our DFT code, with a search for lower electronic states, 2 runs (64 to 84 atoms): 185 to 187 s each on 16 vCPUs (AMD EPYC, Intel Xeon).", "searches for saddles and their ends with a learned potential, and not DFT (84 atoms): 18 s on one shared H100.", "rev-vdW-DF2 force constants of an adsorbate by finite differences in our DFT code, 4 runs (84 atoms): 649 to 4,334 s each on 16 vCPUs (AMD EPYC, Intel Xeon)."]}